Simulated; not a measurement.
{"formula": "CuGa2(SeO3)4", "space_group": "P2_1/c", "property": "effective masses", "method": {"name": "r²SCAN+rVV10 without spin–orbit coupling or phonons, as the bare bands' conductivity masses, averaged over each edge's carriers at 300 K", "program": "The DFT code and BoltzTraP2 26.3.1"}, "notes": ["The layers lie in the bc plane.", "A carrier's mass is the harmonic mean over directions.", "The distance to the next band is the least at one k-point, among the states within 0.1 eV of the edge.", "The moments are held in their order, which a real crystal may have lost at 300 K. Another order, even of nearly the same energy, can halve or double a heavy mass.", "Values are capped at 50 mₑ. A heavier mass is only rough, and the interpolation's noise can make it far too light.", "Coordinates of k are in the reciprocal axes of the conventional cell.", "The remaining notes are on the crystal's structure and ground state.", "Without a U, the gap in r²SCAN+rVV10 of a compound with moments on an open d shell can be several times too narrow.", "r²SCAN+rVV10 can choose the wrong magnetic order, or give one to a crystal that really has none."], "caution": "Some of these results are doubtful; see the notes after them.", "structure": {"cell": {"a": 16.795, "b": 4.558, "c": 14.849, "beta": 115.64}, "sites": [["Cu", "2a", 0, 0, 0], ["Cu", "2b", 0.5, 0, 0], ["Ga", "4e", 0.0802, 0.0848, 0.7288], ["Ga", "4e", 0.4177, 0.6082, 0.1513], ["Se", "4e", 0.1082, 0.6111, 0.9032], ["Se", "4e", 0.1814, 0.5683, 0.6612], ["Se", "4e", 0.318, 0.0972, 0.985], ["Se", "4e", 0.3931, 0.1361, 0.2987], ["O", "4e", 0.0112, 0.7587, 0.8984], ["O", "4e", 0.0423, 0.1047, 0.3013], ["O", "4e", 0.0945, 0.7067, 0.1441], ["O", "4e", 0.1269, 0.0956, 0.0482], ["O", "4e", 0.1449, 0.6257, 0.3513], ["O", "4e", 0.18, 0.1856, 0.2456], ["O", "4e", 0.3162, 0.6728, 0.5647], ["O", "4e", 0.3534, 0.0983, 0.7118], ["O", "4e", 0.3706, 0.567, 0.4229], ["O", "4e", 0.4076, 0.195, 0.5578], ["O", "4e", 0.4563, 0.5767, 0.7568], ["O", "4e", 0.4916, 0.2209, 0.887]], "relaxed_in": "r²SCAN+rVV10", "starting_structure": "a calculated one from the Materials Project"}, "values": {"electron_mass_mₑ": "over 50", "electron_masses_by_direction_mₑ": {"along b": 25, "along [101]": "over 50", "at 9° from [10−1]": "over 50"}, "electron_mass_within_layers_mₑ": 50, "electron_density_of_states_mass_mₑ": 9.4, "effective_density_of_conduction_states_at_300_K_per_cm3": 7.2e+20, "conduction_bottom_at": "zone-boundary point k = (0.5, 0, −0.5)", "distance_to_the_next_conduction_band_of_its_spin_eV": 0.15, "hole_mass_mₑ": "over 50", "hole_masses_by_direction_mₑ": {"along c": 22, "along b": "over 50", "normal to the bc plane": "over 50"}, "hole_mass_within_layers_mₑ": 36, "hole_density_of_states_mass_mₑ": 14, "effective_density_of_valence_states_at_300_K_per_cm3": 1.4e+21, "valence_top_at": "Γ", "distance_to_the_next_valence_band_of_its_spin_eV": 0.05}, "ground_state": {"method": "r²SCAN+rVV10", "program": "dft", "energy_above_hull_meV_per_atom": 0, "magnetic_order": "antiferromagnetic", "kind_of_order_is_decided_in_this_method": false}, "notes_on_the_results": {"notes": ["The conduction band comes within 0.02 eV of its bottom at Γ too.", "Electrons, whose edge lies at the zone-boundary point k = (0.5, 0, −0.5): 25.2 mₑ along b, 410 along [101] and 3700 at 9° from [10−1], with a harmonic mean of 71. Within the layers the mass runs from 25.2 mₑ along b to 1500 along c, with a harmonic mean of 49.5, or 33.5 with the heavier counted as 50. Their band comes within 0.02 eV of that edge at Γ, where the gap counts as direct. Their density-of-states mass, with all bands and valleys, is 9.36 mₑ. At the edge's own wavevector, the next band of its spin lies 0.18 eV higher. Among the states within 0.1 eV of the edge, that vertical distance falls to about 0.15 eV.", "Holes, whose edge lies at Γ: 22.1 mₑ along c, 100 along b and 430 normal to the bc plane, with a harmonic mean of 52. Within the layers the mass runs from 22.1 mₑ along c to 100 along b, with a harmonic mean of 36.3, or 30.6 with the heavier counted as 50. Their density-of-states mass, with all bands and valleys, is 14.5 mₑ. At the edge's own wavevector, the next band of its spin lies 0.08 eV lower. Among the states within 0.1 eV of the edge, that vertical distance falls to about 0.05 eV.", "The gap of these bands, 1.74 eV, is well under HSE06's, 4.00, but HSE06 can overstate the gaps of such compounds, so either may be the nearer.", "The remaining notes are on the crystal's structure and ground state.", "The magnetic order is undecided, since the lowest states are too close to rank with confidence.", "The gap depends on the order: in r²SCAN+rVV10 and on the same k-points, another state, with a net moment of 0.5 μB per formula unit, has a gap that is 0.07 eV narrower."], "on_the_method": {"known_error": "We have no test on magnets or on bands as narrow as its electrons' and holes', whose masses depend strongly on the functional, and whose real carriers often hop as small polarons."}}, "run_times": {"this_property": ["r²SCAN+rVV10 single point with band energies, 6 runs (76 atoms, 48 k-points, spin-polarised): from 2.6 min (bands at 29 k-points) to 8.4 min (bands at 160 k-points) on 16 vCPUs (AMD EPYC), summing to 39 min.", "BoltzTraP2, band interpolation and Boltzmann transport (76 atoms, 12 bands, 98 irreducible k-points): 3 s on 4 vCPUs (AMD EPYC).", "Together these used 10 vCPU-hours."]}}